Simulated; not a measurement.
{"property": "how strain changes a hop's barrier", "host": "α-Al2O3", "formula": "Al2O3", "defect": "an interstitial H", "symbol": "H_i", "method": "Plane-wave PAW DFT, in a supercell of 190 sites with one k-point away from Γ, Gaussian smearing of 0.01 eV and no symmetry, at 0 K and without vibrations, dispersion or spin–orbit coupling. The starts are the lowest form and the highest saddle of the lowest path for long-range travel that a search with elastic bands had found in r²SCAN, without strain and with an older build. r²SCAN relaxed the atoms to 0.005 eV/Å without strain, and to 0.01 at each strain of the series. The saddle, to twice those forces, came from a minimum-mode search that tested its curvature and order once but not its ends, and was mostly followed by relaxations across that mode and our own Newton steps along it. HSE06 and PBEsol each moved the atoms again, without strain. Each method has its own lattice and elastic constants, and its cutoff's middle is 570 eV in r²SCAN, 510 eV in HSE06 and 510 eV in PBEsol. Each relaxed cell was searched for lower electronic states. A strained one starts from the unstrained structure and magnetic order, so another form may come lower under strain. Dipoles come from the stress less the perfect supercell's, averaged over the defect's own symmetry. Charged formation energies have Kumagai and Oba's correction, with r²SCAN's static permittivity and its slope in the strain. Their dipoles take the band edge's own slope, in place of the program's estimated offset. A barrier is a plain difference of energies.", "known_error": "This kind missed its check against measurements. The main methods missed five measured migration volumes, all small, by 93% of their mean size on average. Only one was in a host with a gap, germanium, where r²SCAN has the right sign but over twice the size. No saddle's anisotropy was checked. A migration volume can depend on the supercell's size, mostly in oxides and Ge. In r²SCAN a larger supercell changed 13 of 77 migration volumes by over 10% and 0.5 Å³, with a median of 19% among those. Ten of them were among the 32 in oxides, and two among the five in Ge.", "definitions": "Strain and stress are positive in tension. The conventional cell's a lies along x and its b in the plane of x and y, and tensors are listed as xx, yy, zz, yz, xz and xy. The elastic dipole is minus the formation energy's slope in the strain, with the atoms' chemical potentials fixed. The relaxation volume is that energy's slope in the pressure, where 1 Å³ is 6.24 meV/GPa. It's the crystal's change of volume at a fixed number of sites. An atom's listed neighbours are only its nearest, and may leave out bonds that are over about a tenth longer. A charged defect's values depend on where its electrons go, and have the Fermi level tied to the valence band's top unless they name the conduction band. Where a strain splits either edge, dipoles and slopes take its mean. The barrier is the saddle's energy over the lowest form's, which needn't lie beside it, and leaves out the defect's formation. The migration dipole is the saddle's less the mean over the lowest form's orientations, and a positive migration volume means that pressure raises the barrier. Under biaxial strain the crystal is a film on the named plane with a free face, and under uniaxial stress a bar along the named direction with free sides, both by linear elasticity. Slopes are for the printed orientation under each equivalent plane or direction. The series takes at each sign the one that lowers the energy most, as if the defect could turn, and does so for the form and the saddle separately, so it gives the easiest copy of this hop, which needn't be enough for long-range travel. The barrier's slopes hold only while a strain splits the lowest form's orientations by less than kT.", "notes": ["This charge needn't be the stable one at a given Fermi level."], "host_crystal": {"space_group": "R-3c", "a_b_c_Å": {"r²SCAN": [4.759, 4.759, 12.996], "HSE06": [4.753, 4.753, 12.98], "PBEsol": [4.774, 4.774, 13.014]}, "volume_per_atom_Å3": {"r²SCAN": 8.5, "HSE06": 8.46, "PBEsol": 8.56}, "bulk_modulus_GPa": {"r²SCAN": 255, "HSE06": 258, "PBEsol": 242}, "elastic_constants_in_r²SCAN_GPa": {"C11": 499, "C12": 162, "C13": 119, "C14": 22, "C24": -22, "C33": 503, "C44": 150, "C56": 22, "C66": 168}, "band_gap_eV": {"r²SCAN": 7.15, "HSE06": 8.17, "PBEsol": 6.04}, "gap_under_pressure_meV_per_GPa": {"r²SCAN": 49.6, "HSE06": 51.3, "PBEsol": 49.4}}, "lowest_form": {"charge": 1, "net_spin_μB": 0, "structure_in_r²SCAN": {"point_group_within_0.1_Å": "1", "in_words": "One H lies between the sites, with 1 O at 0.99 Å.", "nearest_atoms_Å": ["H 0.00 0.00 0.00", "O 0.59 -0.26 0.76"]}, "Bader_charges_and_volumes_in_r²SCAN": "H +0.61 e and 1.2 Å³; the perfect host's Al +2.60 e and 3.1 Å³; the perfect host's O -1.73 e and 12.1 Å³", "elastic_dipole_eV": {"r²SCAN": [1.2, 2.3, 11.3, 0.3, -2.5, 2.0], "HSE06": [1.1, 2.2, 11.2, 0.3, -2.5, 2.0], "PBEsol": [1.2, 2.0, 10.9, 0.3, -2.4, 1.9]}, "relaxation_volume_Å3": {"r²SCAN": 3.2, "HSE06": 3.1, "PBEsol": 3.3}, "relaxation_volume_with_the_Fermi_level_at_the_conduction_band_Å3": {"r²SCAN": 11.2, "HSE06": 11.3, "PBEsol": 11.2}}, "saddle": {"charge": 1, "net_spin_μB": 0, "structure_in_r²SCAN": {"point_group_within_0.1_Å": "2", "in_words": "One H lies between the sites, with 1 O at 0.99 Å.", "nearest_atoms_Å": ["H 0.00 0.00 0.00", "O 0.49 0.85 0.00"]}, "Bader_charges_and_volumes_in_r²SCAN": "H +0.58 e and 1.1 Å³", "elastic_dipole_eV": {"r²SCAN": [3.8, -0.1, 13.6, 2.3, -4.0, -3.4], "HSE06": [3.7, -0.3, 13.4, 2.3, -4.0, -3.4], "PBEsol": [3.5, -0.4, 13.3, 2.1, -3.7, -3.3]}, "relaxation_volume_Å3": {"r²SCAN": 3.8, "HSE06": 3.6, "PBEsol": 3.8}, "relaxation_volume_with_the_Fermi_level_at_the_conduction_band_Å3": {"r²SCAN": 11.7, "HSE06": 11.9, "PBEsol": 11.7}}, "hop": {"largest_moves_between_its_ends": "H by (1.2, -0.7, 1.7) Å", "barrier_eV": {"r²SCAN": 0.88, "HSE06": 0.87, "PBEsol": 0.85}, "migration_dipole_eV": {"r²SCAN": [2.1, -1.9, 2.2, 2.3, -4.0, -3.4], "HSE06": [2.0, -1.9, 2.2, 2.3, -4.0, -3.4], "PBEsol": [1.9, -2.0, 2.3, 2.1, -3.7, -3.3]}, "migration_volume_Å3": {"r²SCAN": 0.5, "HSE06": 0.5, "PBEsol": 0.5}, "slopes_of_the_barrier": {"meV_per_%_of_biaxial_strain": {"(0 0 1)": {"r²SCAN": 9, "HSE06": 9, "PBEsol": 12}}, "meV_per_%_of_strain_under_uniaxial_stress": {"[1 0 0], [0 1 0]": {"r²SCAN": -18, "HSE06": -18, "PBEsol": -17}, "[1 1 0]": {"r²SCAN": 45, "HSE06": 46, "PBEsol": 47}}}, "classical_rates_with_an_assumed_prefactor_of_1e13_per_s": {"at_400_°C": {"log10_of_hops_per_s": {"r²SCAN": 6.4, "HSE06": 6.5, "PBEsol": 6.6}, "factor_at_1_GPa_of_pressure": {"r²SCAN": 0.94, "HSE06": 0.95, "PBEsol": 0.94}, "range_of_the_methods_in_decades": 0.2}, "at_1000_°C": {"log10_of_hops_per_s": {"r²SCAN": 9.5, "HSE06": 9.5, "PBEsol": 9.6}, "factor_at_1_GPa_of_pressure": {"r²SCAN": 0.97, "HSE06": 0.97, "PBEsol": 0.97}, "range_of_the_methods_in_decades": 0.1}}}, "agreement_of_the_methods": "Each of the defect's volumes and slopes has 3 methods. Of the 8 that aren't close to zero, they agree on every sign, and their range is a median 4% of the largest size.", "series_in_r²SCAN": {"hydrostatic_pressure": {"volume_change_%": [-1.5, 0.0, 1.5], "pressure_GPa": [3.96, 0.0, -3.71], "lowest_form": {"mean_distance_from_H_to_its_1_nearest_O_Å": [0.997, 0.995, 0.994]}, "saddle": {"mean_distance_from_H_to_its_1_nearest_O_Å": [0.988, 0.987, 0.987]}, "barrier_eV": [0.893, 0.88, 0.867]}, "biaxial_strain_on_(0 0 1)": {"strain_%": [-2.0, -1.0, 0.0, 1.0, 2.0], "stress_GPa": [-12.97, -6.27, 0.0, 5.85, 11.31], "volume_change_per_unit_strain": 1.53, "lowest_form": {"mean_distance_from_H_to_its_1_nearest_O_Å": [0.994, 0.995, 0.995, 0.996, 0.996]}, "saddle": {"mean_distance_from_H_to_its_1_nearest_O_Å": [0.99, 0.989, 0.987, 0.986, 0.985]}, "barrier_eV": [0.861, 0.871, 0.88, 0.888, 0.895]}, "uniaxial_stress_along_[1 0 0]_unless_another_is_named": {"strain_%": [-1.0, 0.0, 1.0], "stress_GPa": [-4.31, 0.0, 4.23], "volume_change_per_unit_strain": 0.54, "lowest_form": {"direction": ["[0 1 0]", null, "[1 1 0]"], "mean_distance_from_H_to_its_1_nearest_O_Å": [0.996, 0.995, 0.995]}, "saddle": {"direction": ["[1 1 0]", null, "[1 0 0]"], "mean_distance_from_H_to_its_1_nearest_O_Å": [0.987, 0.987, 0.987]}, "barrier_eV": [0.855, 0.88, 0.892]}}, "run_times": ["r²SCAN relaxation and search for lower states of the perfect supercell, in the DFT code (190 atoms): 118 s on 8 vCPUs (AMD EPYC).", "r²SCAN relaxation and search for lower states, in the DFT code (191 atoms): 111 s on 8 vCPUs (AMD EPYC).", "r²SCAN relaxations and searches for lower states under strain of the perfect supercell, in the DFT code, 5 runs (190 atoms): 191 to 291 s each on 8 vCPUs (AMD EPYC).", "r²SCAN relaxations and searches for lower states under strain, in the DFT code (191 atoms): 617 s on 8 vCPUs (AMD EPYC).", "r²SCAN saddle search and search for lower states, in the DFT code (191 atoms): 509 s on 8 vCPUs (AMD EPYC).", "r²SCAN saddle searches and searches for lower states under strain, in the DFT code (191 atoms): 833 s on 8 vCPUs (AMD EPYC).", "HSE06 relaxation and search for lower states of the perfect supercell, in the DFT code (190 atoms): 35 s on one H200.", "HSE06 relaxation and search for lower states, in the DFT code (191 atoms): 22 s on one H200.", "HSE06 saddle search and search for lower states, in the DFT code (191 atoms): 27 s on one H100.", "PBEsol relaxation and search for lower states of the perfect supercell, in the DFT code (190 atoms): 55 s on 8 vCPUs (AMD EPYC).", "PBEsol relaxation and search for lower states, in the DFT code (191 atoms): 66 s on 8 vCPUs (AMD EPYC).", "PBEsol saddle search and search for lower states, in the DFT code (191 atoms): 53 s on 8 vCPUs (AMD EPYC)."]}